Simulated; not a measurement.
{"formula": "C15H11BrF3NO2S", "space_group": "P2_1", "property": "Bader charges", "method": {"name": "r²SCAN+rVV10, with Bader's analysis of the density", "program": "our DFT code", "known_error": "In our tests on over 100 crystals, our DFT code's and VASP's mean charges of an element differed by 0.01 e in the median, and by about 0.3 e at most, in perchlorates, where our DFT code's match a calculation with all the electrons."}, "notes": ["Sites are numbered by element in the order of the structure's list, and are given only where an element's atoms differ by 0.05 e or more.", "A Bader charge is not an oxidation state: in a salt it's usually smaller, and in an alloy it also counts how the atoms share the space.", "Our own script averages the atoms' charges, and gives any maximum of the density on a bond between two like atoms of a non-metal or metalloid to those atoms.", "The remaining notes are on the crystal's structure and ground state.", "In a crystal of molecules, the gap in r²SCAN+rVV10 was typically 35 to 45% narrower than by G₀W₀ in our tests."], "structure": {"cell": {"a": 5.665, "b": 10.05, "c": 13.38, "beta": 100.89}, "sites": [["C", "2a", 0.0083, 0, 0.3414], ["C", "2a", 0.0335, 0.967, 0.1675], ["C", "2a", 0.0713, 0.3427, 0.8337], ["C", "2a", 0.0721, 0.0476, 0.253], ["C", "2a", 0.0961, 0.3748, 0.6583], ["C", "2a", 0.1414, 0.2955, 0.7458], ["C", "2a", 0.2598, 0.1619, 0.7431], ["C", "2a", 0.3194, 0, 0.0645], ["C", "2a", 0.3291, 0.1418, 0.6398], ["C", "2a", 0.3435, 0.3647, 0.259], ["C", "2a", 0.402, 0.3443, 0.5549], ["C", "2a", 0.3993, 0.7837, 0.5999], ["C", "2a", 0.4201, 0.3321, 0.4451], ["C", "2a", 0.4425, 0.8017, 0.7072], ["C", "2a", 0.4648, 0.7338, 0.3766], ["H", "2a", 0.0435, 0.0581, 0.4111], ["H", "2a", 0.1014, 0.2836, 0.9028], ["H", "2a", 0.1375, 0.0832, 0.7582], ["H", "2a", 0.1554, 0.1441, 0.2505], ["H", "2a", 0.2358, 0.7404, 0.5575], ["H", "2a", 0.3229, 0.7692, 0.7566], ["H", "2a", 0.3577, 0.0376, 0.6237], ["H", "2a", 0.3334, 0.6828, 0.4126], ["H", "2a", 0.3701, 0.7749, 0.3046], ["H", "2a", 0.4193, 0.1553, 0.8035], ["H", "2a", 0.4579, 0.4437, 0.5835], ["O", "2a", 0.0903, 0.0171, 0.0765], ["O", "2a", 0.1262, 0.1844, 0.5631], ["N", "2a", 0.1468, 0.3268, 0.5634], ["S", "2a", 0.1908, 0.3988, 0.3556], ["Br", "2a", 0.2031, 0.408, 0.1248], ["F", "2a", 0.344, 0.0606, 0.9787], ["F", "2a", 0.3767, 0.8709, 0.0577], ["F", "2a", 0.4802, 0.0521, 0.1411]], "relaxed_in": "r²SCAN+rVV10", "starting_structure": "a measured one from the Crystallography Open Database"}, "values": {"mean_charges_e": {"C": 0.23, "H": 0.07, "O": -0.96, "N": -0.58, "S": 0.3, "Br": -0.01, "F": -0.68}, "charges_of_unlike_sites_e": {"C1": -0.02, "C2": 0.39, "C3": 0.01, "C4": 0.0, "C5": 0.31, "C6": 0.0, "C7": 0.02, "C8": 2.54, "C9": 0.44, "C10": -0.33, "C11": 0.35, "C12": -0.01, "C13": -0.24, "C14": 0.03, "C15": -0.02, "H1": 0.1, "H2": 0.09, "H3": 0.03, "H4": 0.09, "H5": 0.11, "H6": 0.09, "H7": 0.07, "H8": 0.05, "H9": 0.03, "H10": 0.05, "H11": 0.06, "O1": -1.17, "O2": -0.74}, "mean_basin_volumes_Å3": {"C": 9.3, "H": 6.5, "O": 13.3, "N": 10.4, "S": 23.9, "Br": 37.8, "F": 15.8}}, "ground_state": {"method": "r²SCAN+rVV10", "program": "our DFT code", "energy_above_hull_meV_per_atom": 357, "magnetic_order": "none"}, "notes_on_the_results": {"notes": ["The basins leave out 5% of the cell, where the density is under 0.001 electrons per bohr³."]}, "run_times": {"this_property": ["Our DFT code, r²SCAN+rVV10 single point with Bader charges (68 atoms, 56 k-points): 1.7 min on 16 vCPUs (Intel Xeon)."]}}